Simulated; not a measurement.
{"formula": "InTaO3", "space_group": "C2/m", "property": "elastic stiffness", "method": {"name": "r²SCAN, from the stresses under strains of about 1% with the atoms relaxed, at 0 K", "program": "dft", "known_error": "In our tests of r²SCAN on semiconductors and insulators without moments, the bulk modulus was typically 6% from the measured one (167 crystals), and the shear modulus 4%, mostly too high (57)."}, "notes": ["The constants are the independent ones, in Voigt's notation, with x along a and y in the plane of a and b.", "The values leave out spin–orbit coupling.", "The remaining notes are on the crystal's structure and ground state.", "The gap of an oxide of Zn, Cd, In or tetravalent Sn in r²SCAN is often half the real one."], "caution": "Some of these results are doubtful; see the notes after them.", "structure": {"cell": {"a": 9.548, "b": 8.367, "c": 8.643, "beta": 100.04}, "sites": [["In", "4g", 0, 0.2198, 0], ["In", "4i", 0.2623, 0, 0.7555], ["Ta", "4h", 0, 0.2975, 0.5], ["Ta", "4i", 0.233, 0, 0.3143], ["O", "4i", 0.125, 0, 0.1135], ["O", "4i", 0.3793, 0, 0.5507], ["O", "8j", 0.1166, 0.1585, 0.41], ["O", "8j", 0.132, 0.3294, 0.7024]], "relaxed_in": "r²SCAN", "starting_structure": "a calculated one from the Open Quantum Materials Database"}, "values": {"bulk_modulus_GPa": null, "shear_modulus_GPa": null, "young_modulus_GPa": null, "poisson_ratio": null, "elastically_stable": null, "elastic_constants_GPa": {"C11": 135, "C12": 49.0, "C13": 34.0, "C22": 104, "C23": 10.0, "C33": 34.3, "C44": 5.0, "C55": 28.7, "C66": 26.1, "C15": 20.5, "C25": 9.6, "C35": 12.9, "C46": 10.9}, "density_g_per_cm3": 6.72}, "ground_state": {"method": "r²SCAN", "program": "dft", "energy_above_hull_meV_per_atom": 79, "magnetic_order": "none"}, "notes_on_the_results": {"notes": ["Hill's mean would give a bulk modulus of 37.5 GPa and a shear modulus of 12.9 GPa. Those may be far off, and don't count as results, since a strain in the proportions ε₄ = 1, ε₆ = −0.4 costs too little to tell whether the crystal is mechanically stable."]}, "run_times": {"this_property": ["r²SCAN relaxation in a fixed cell for the elastic constants, 9 runs (20 atoms, 60 k-points): from 17 s (5 steps) to 41 s (8 steps) on 16 vCPUs (AMD EPYC), summing to 4.3 min."]}}